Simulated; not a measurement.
{"formula": "ScPt12Sn3", "space_group": "P4/mmm", "property": "optical response and colour of a metal", "method": {"name": "r²SCAN", "program": "dft", "known_error": "In our tests on 21 metals, its reflectance near 633 nm missed the measured one by 4 percentage points in the median, but by 19 to 28 in copper, TiN and AuAl₂, and in an earlier test by 38 in VN."}, "notes": ["The spectrum is that of independent particles, without local fields or spin–orbit coupling. The free electrons' damping isn't calculated, but taken as 0.1 eV. The transitions between bands are smeared by 0.1 eV, and their lifetimes, which would smooth peaks and dips, are left out.", "A reflectance is a flat surface's at normal incidence, and the colour is that of its mirror reflection in daylight. They and ε are means over polarisations. The film is free-standing and has that mean ε, and the sunlight is AM1.5G. The sphere is far smaller than the wavelength, and a value for a range is a mean over photon energy. The dip is the lowest clear local minimum from 390 to 750 nm, and its place is only rough.", "The lowest plasmon is taken as the first energy at which ε₁ rises through zero with an ε₂ under 2, or under 5 if that zero is sharp. The strongest peak of energy loss can lie far higher. Over 8 eV ε₁ often grazes zero, so the plasmon can be many eV wide, and another zero could have counted. Its energy hasn't been tested against measurement."], "structure": {"cell": {"a": 4.01, "c": 16.08}, "sites": [["Sc", "1a", 0, 0, 0], ["Pt", "1c", 0.5, 0.5, 0], ["Pt", "1d", 0.5, 0.5, 0.5], ["Pt", "2h", 0.5, 0.5, 0.2496], ["Pt", "4i", 0, 0.5, 0.1221], ["Pt", "4i", 0, 0.5, 0.3744], ["Sn", "1b", 0, 0, 0.5], ["Sn", "2g", 0, 0, 0.2468]], "relaxed_in": "r²SCAN", "starting_structure": "a guess, made by putting other elements into another crystal's structure, and relaxing or resizing it with learned potentials"}, "values": {"unscreened_plasma_energy_of_free_electrons_eV": 2.22, "least_unscreened_plasma_energy_over_polarisations_eV": 1.75, "polarisation_of_plasmon_and_onset": "across c", "lowest_plasmon_eV": 19.86, "interband_onset_eV": null, "reflectance_percent": {"450 nm": 59, "550 nm": 63, "633 nm": 60, "650 nm": 59}, "permittivity_at_633_nm": {"ε1": 18, "ε2": 39}, "dip_in_reflectance": {"wavelength_nm": 740, "reflectance_percent": 55}, "interband_ε2": {"0.5 eV": 17, "0.75 eV": 23, "1 eV": 30, "1.25 eV": 37, "1.5 eV": 33, "2 eV": 40, "3 eV": 19, "5 eV": 8.0}, "colour_CIELAB": {"L*": 83, "a*": -4, "b*": 2, "C*": 4}, "sunlight_absorbed_by_an_opaque_piece_percent": 41, "daylight_through_a_10_nm_film_percent": 10, "width_of_hyperbolic_range_eV": 0.0, "absorption_of_a_small_sphere_in_water_um2_per_um3": {"400 to 700 nm": 9.4, "700 to 1350 nm": 2.7}, "mean_interband_ε2_from_800_to_2500_nm": 29}, "ground_state": {"method": "r²SCAN", "program": "dft", "energy_above_hull_meV_per_atom": 0, "magnetic_order": "none"}, "notes_on_the_results": {"notes": ["The free electrons' plasma energy is 2.22 eV (2.4 across c and 1.7 along c). The plasmon is given for light polarised across c, where the crystal conducts best. That polarisation's ε₁ first rises through zero at 0.35 eV, but with an ε₂ of 32 that is too damped to count as a plasmon. The lowest zero that is sharp, or has little loss, is the plasmon at 19.86 eV.", "Up to 8 eV, the mean ε₂ of the transitions between bands has local peaks of 37 at 1.3 eV and 40 at 2.1 eV. For light polarised across c, the ε₂ of the transitions between bands is already over 1 at 0.3 eV, the lowest energy that is looked at, so no onset is given. A clear window, in which it stays under 1 just above the plasmon, is looked for only where the plasmon lies under 5 eV.", "The absorption of a small sphere of it in water has no strong, clear peak between 0.5 and 5 eV, but rises to 62 μm² per μm³ by 5 eV. The sphere's plasmon needs ε₁ near −3.5 and a small ε₂.", "From 6.34 eV to 6.55 eV, ε₁ is negative for one polarisation and positive for another, and that is the widest of several such stretches. But to count as hyperbolic it has to be larger in size than ε₂ in both, and no such range is 0.05 eV wide. Within that stretch it comes nearest at 6.44 eV, where ε is −0.55 + 7.8i across c and 0.21 + 7.1i along c."]}, "run_times": {"this_property": ["r²SCAN single point with independent-particle optics (16 atoms, 256 k-points, 128-point k-mesh for the optics, 280 bands, k·p interpolation between the k-points): 6.8 min on 4 vCPUs (Intel Xeon)."]}}